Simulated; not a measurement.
{"formula": "CrTeS4", "space_group": "P2/m", "property": "relaxed structure and formation energy", "method": {"name": "r²SCAN+rVV10", "program": "dft", "known_error": "On layered crystals in our tests, it missed measured formation enthalpies by 0.08 eV per atom and volumes by 1.9% on average. Its competing phases and elements may have used any of our builds. Put on one zero, their energies agreed within 0.13 meV per atom in nine of ten, but about one magnetic run in fifty ended in another state."}, "notes": ["A learned potential took the relaxation's first steps, and DFT finished it. No distortion of lower symmetry was looked for, except any that an order of spins or orbitals brings, so the crystal may be unstable against one.", "The values with spin–orbit coupling rest on a further run, with no atom moved and the spins started along c. All the others leave it out.", "The hull is built from a list of measured and predicted phases of these elements, in the same method. Most of those were relaxed by a learned potential and then loosely by DFT, which in a few left the potential's cell as it was.", "In our tests the cohesive energies of 22 transition metals missed by 0.4 eV per atom on average, and a compound carries its elements' errors in proportion.", "A label such as S1 counts that element's sites, in the structure's order.", "Our list of phases has no other structure of this formula, so none was compared.", "r²SCAN+rVV10 can give a metal moments that are too large, or that the real one lacks, and can choose the wrong order."], "caution": "Some of these results are doubtful; see the notes after them.", "structure": {"cell": {"a": 6.225, "b": 3.571, "c": 5.688, "beta": 91.7}, "sites": [["Cr", "1a", 0, 0, 0], ["Te", "1e", 0.5, 0.5, 0], ["S", "2m", 0.3134, 0, 0.2528], ["S", "2n", 0.1441, 0.5, 0.7661]], "relaxed_in": "r²SCAN+rVV10", "before_relaxation": {"source": "a calculated one from the Alexandria database", "space_group": "P2/m", "cell": {"a": 6.28, "b": 3.59, "c": 6.419, "beta": 91.86}, "sites": [["Cr", "1a", 0, 0, 0], ["Te", "1e", 0.5, 0.5, 0], ["S", "2m", 0.3102, 0, 0.2234], ["S", "2n", 0.1409, 0.5, 0.7952]]}}, "values": {"formation_energy_eV_per_atom": -0.393, "energy_above_hull_meV_per_atom": 48, "cohesive_energy_eV_per_atom": 3.49, "band_gap_eV": 0.0, "states_at_fermi_level_per_eV_per_atom": 0.07, "unenhanced_sommerfeld_coefficient_mJ_per_K2_per_mol_of_atoms": 0.18, "density_g_per_cm3": 4.04, "volume_Å3_per_atom": 21.06, "magnetic_order": "antiferromagnetic", "kind_of_order_is_decided_in_this_method": false, "net_moment_μB_per_formula_unit": 0.0, "formation_energy_with_spin_orbit_eV_per_atom": -0.386, "band_gap_with_spin_orbit_eV": 0.0, "states_at_fermi_level_with_spin_orbit_per_eV_per_atom": 0.08, "dimensions_of_bonding": 2, "is_polar": false, "nearest_neighbours_Å": {"Cr–S": 2.39, "Te–S": 2.55}, "neighbours": {"Cr": "6 S (2 at 2.39 and 4 at 2.42 Å) [CrS₆ octahedron, angles 85 to 95°]", "Te": "6 S (2 at 2.55 and 4 at 2.59 Å) [TeS₆ octahedron, angles 84 to 96°]", "S1": "1 Cr at 2.39 Å and 2 Te at 2.59 Å", "S2": "2 Cr at 2.42 Å and 1 Te at 2.55 Å"}, "shortest_distances_of_other_pairs_Å": {"Cr–Cr": 3.57}, "lowest_mixture_of_other_formulas": [{"formula": "Cr2S3", "space_group": "R-3", "share_of_atoms": 0.417, "formation_energy_eV_per_atom": -1.059, "structure_is_from": "the Materials Project"}, {"formula": "S", "share_of_atoms": 0.417}, {"formula": "Te", "share_of_atoms": 0.167}], "energy_above_that_mixture_meV_per_atom": 48}, "notes_on_the_results": {"notes": ["The states at the Fermi level are averaged over about 0.1 eV. Its bands overlap so little that this average may be what gives it most of them, so they and the Sommerfeld coefficient are only rough.", "Through its 6 S, Cr shares edges with 2 Cr and 4 Te. Through its 6 S, Te shares edges with 4 Cr and 2 Te.", "The strongest bonds, judged by their lengths, form layers, and the shortest contact between those is S–S at 3.47 Å.", "The formation energy is relative to antiferromagnetic bcc Cr, trigonal Te and orthorhombic S₈.", "The magnetic order is undecided, since the lowest states are too close to rank with confidence.", "Any gap is under 0.05 eV, as the valence and conduction bands touch or nearly do. They are at most 0.04 eV apart.", "With spin–orbit coupling any gap is at most 0.03 eV.", "Its bands, in r²SCAN+rVV10, touch or overlap only slightly, and that functional can close a real gap."]}, "run_times": {"relaxation_and_ground_state": ["The learned potential PET-OMat, first guess at the structure, which DFT may not use (6 atoms): 13 s on 4 vCPUs (AMD EPYC).", "r²SCAN+rVV10 single point, 2 runs (6 atoms): 11 s (72 k-points, spin-polarised) and 11 s (360 k-points, light settings) on 4 vCPUs (AMD EPYC).", "r²SCAN+rVV10 single point, 21 runs (spin-polarised, light settings): from 6 s (6 atoms, 392 k-points) to 15 s (24 atoms, 96 k-points) on 16 vCPUs (AMD EPYC), summing to 3.3 min.", "r²SCAN+rVV10 relaxation, 4 runs (spin-polarised): from 16 s (6 atoms, 288 k-points, 5 steps) to 29 s (12 atoms, 336 k-points, 5 steps) on 16 vCPUs, summing to 85 s.", "r²SCAN+rVV10 single point with band energies, 2 runs (12 atoms, 336 k-points, spin-polarised): 25 s (bands at 30 k-points) and 27 s (bands at 266 k-points) on 16 vCPUs (AMD EPYC).", "r²SCAN+rVV10 single point with density of states (12 atoms, 72 k-points, 576-point k-mesh for the density of states, spin-polarised): 19 s on 16 vCPUs (AMD EPYC).", "r²SCAN+rVV10+SOC single point with density of states (12 atoms, 72 k-points, 576-point k-mesh for the density of states): 2.6 min on 16 vCPUs (AMD EPYC).", "r²SCAN+rVV10+SOC single point with band energies (12 atoms, 72 k-points, bands at 14 k-points): 19 s on 16 vCPUs (AMD EPYC).", "Together these used 2.4 vCPU-hours."]}}